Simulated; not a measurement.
{"formula": "Sr4Ta2O9", "space_group": "P6_3/m", "property": "surface energy and band edges", "of": {"face": "(1 0 -1 0)", "termination": "2 Sr (out of Sr2Ta2), with 2 O at 0.09 Å, O at 0.59 Å, O at 1.31 Å, 2 Ta (out of Sr2Ta2) at 1.70 Å and 2 O at 2.03 Å beneath it as cut"}, "method": {"name": "r²SCAN on a slab, with HSE06 for the band edges that are marked so", "program": "dft", "known_error": "In our tests on ten faces, ionisation energies were on average 0.4 eV off in HSE06 and 0.8 in r²SCAN, and up to 1.1 and 1.7 too low (MgO), and seven faces' affinities 0.3 and 0.4 eV off on average, and up to 0.9 and 1.2; the surface energy is untested."}, "notes": ["The band edges are the crystal's own, and leave out the face's states in the gap.", "The cut isn't flat, but goes round some atoms.", "The cut breaks 19.5 Sr–O (2.46 to 2.97 Å) bonds per nm², for the two new faces together.", "The slab is bare and stoichiometric. A learned potential (PET-OMat) chose its cut and starting positions, from which r²SCAN relaxed it, with its middle held. A reconstruction may have been missed.", "The values leave out spin–orbit coupling.", "The remaining notes are on the crystal's structure and ground state.", "In a wide-gap oxide of Ti, V, Nb, Ta, Mo or W, the gap in r²SCAN is typically 0 to 15% below the measured edge of absorption, by our tests."], "caution": "Some of these results are doubtful; see the notes after them.", "structure": {"cell": {"a": 5.885, "c": 15.69}, "sites": [["Sr", "2a", 0, 0, 0.25], ["Sr", "2b", 0, 0, 0], ["Sr", "4f", "1/3", "2/3", 0.1375], ["Ta", "4f", "1/3", "2/3", 0.6548], ["O", "6h", 0.4495, 0.04, 0.25], ["O", "12i", 0.0823, 0.3506, 0.6029]], "relaxed_in": "r²SCAN", "starting_structure": "a calculated one from the Alexandria database", "slab": {"atoms": 120, "thickness_A": 20.4, "surface_cell": {"a": 5.89, "b": 15.69, "gamma": 90.0}}}, "values": {"surface_energy_J_per_m2": 1.01, "ionisation_energy_eV": 4.29, "electron_affinity_eV": -0.6, "ionisation_energy_hse06_eV": 5.03, "electron_affinity_hse06_eV": -0.88, "gap_at_face_eV": 3.0, "filled_surface_states_above_valence_top_eV": 0.45, "empty_surface_states_below_conduction_bottom_eV": 1.43, "tensile_surface_stress_averaged_over_directions_N_per_m": 0.8, "outer_atoms_move_out_from_slab_middle_A": {"Sr": -0.18}}, "ground_state": {"method": "r²SCAN", "program": "dft", "energy_above_hull_meV_per_atom": 7, "magnetic_order": "none"}, "notes_on_the_results": {"notes": ["The lowest of the face's empty states lies only 0.83 eV under the vacuum level, and so may reach well outside the face.", "Another cut of this face, which the learned potential puts about as low or lower, wasn't calculated to the end or failed a check.", "The remaining notes are on the crystal's structure and ground state.", "The crystal lies 7 meV per atom above another structure of this formula, one from Alexandria in space group P2_1/c."]}, "run_times": {"this_property": ["The learned potential PET-OMat, first guess at the structure, which DFT may not use (30 atoms): 11 s on 4 vCPUs (Intel Xeon).", "The learned potential PET-OMat, screening and relaxations of candidate slabs, 5 runs: from 2.7 min (at most 128 atoms, 1 face) to 14 min (at most 128 atoms, 10 faces) on 16 vCPUs (AMD EPYC), summing to 41 min.", "r²SCAN relaxation in a fixed cell, 7 runs (cell with vacuum): from 35 s (60 atoms, 6 k-points, 7 steps) to 2.4 min (150 atoms, 3 k-points, 12 steps) on 16 vCPUs (AMD EPYC), summing to 9.5 min.", "r²SCAN single point, 12 runs: from 15 s (60 atoms, 16 k-points) to 15 min (150 atoms, 40 k-points, cell with vacuum) on 16 vCPUs (AMD EPYC), summing to 29 min.", "r²SCAN single point, 3 runs (30 atoms): from 29 s to 34 s (both of those: 40 k-points) on 4 vCPUs (AMD EPYC), summing to 96 s.", "r²SCAN single point with band energies, 3 runs (8 k-points, cell with vacuum): from 2.5 min (120 atoms, bands at 22 k-points) to 4.4 min (150 atoms, bands at 14 k-points) on 16 vCPUs (AMD EPYC), summing to 10 min.", "r²SCAN single point with band energies (30 atoms, 32 k-points, bands at 1 k-point): 14 s on 4 vCPUs (AMD EPYC).", "HSE06 single point with band energies (30 atoms, 32 k-points, bands at 2 k-points): 47 s on 16 vCPUs (AMD EPYC).", "HSE06 single point (90 atoms, 3 k-points, cell with vacuum): 2.0 min on 16 vCPUs (AMD EPYC).", "Together these used 25 vCPU-hours.", "These runs were for 5 cuts of its faces together."]}}